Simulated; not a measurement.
{"series": "W adatoms at a B step (with a triangular microfacet) of metals' close-packed faces", "what_changes": "the substrate's metal", "about": "These values are gathered from the members' own records, and the series may have further members that aren't given here. A pair of members is compared in the methods that have both. The methods disagree on it if two put it in opposite orders, each by more than any stated margin, and it's otherwise too close to tell if one is within that margin. Signs are counted likewise. A percentage is null where the mean size is within the margin. Agreement between methods doesn't show that they're right.", "quantities": [{"quantity": "barrier for hopping along the step's foot, in eV", "methods_and_checks": ["Plane-wave PAW in the DFT code. Sites and paths were searched on a learned potential that was corrected to each member's first method, and were converged in every semilocal one, while any hybrid's values are single points. The steps lie only four to six rows apart, and wider terraces weren't tried. That, the slab's thinness and its k-mesh can each move a small value by a large part of itself. A barrier for hopping is the highest saddle on the lowest route that was found from the adatom's lowest site to a copy of it, less that site's energy. Against 5 measured barriers along steps, r²SCAN+rVV10's median error is 35% (0.27 eV), and against 10 measured Ehrlich–Schwoebel barriers it is 0.15 eV (120% of their mean size), with 0.68 eV the worst. PBEsol's are 39% and 136%, and RPBE's 30% and 98%. Always guessing the median measured value would err by 18% and 0.05 eV (44%), so both miss our marks. It was noticed afterwards that one measured descent probably counts from a trap at the step's brink. Counted so, r²SCAN+rVV10's median error falls to 0.10 eV (85%), which still misses. Real steps have kinks, at which descent can be easier."], "members": [{"member": "Mg(0001)", "note": "Its own record lists a doubt, and the adatom is only metastable on the surface.", "r²SCAN+rVV10": 0.153, "PBEsol": 0.1, "RPBE": 0.153}, {"member": "Cu(111)", "note": "Its own record lists a doubt, and the adatom is only metastable on the surface.", "r²SCAN+rVV10": 0.276, "PBEsol": 0.351, "RPBE": 0.275}, {"member": "Ru(0001)", "note": "Its own record lists a doubt, and the adatom is only metastable on the surface.", "PBEsol": 0.87, "r²SCAN+rVV10": 0.878, "RPBE": 0.774}, {"member": "Rh(111)", "note": "Its own record lists a doubt, and the adatom is only metastable on the surface.", "PBEsol": 0.655, "r²SCAN+rVV10": 0.546, "RPBE": 0.431}, {"member": "Hf(0001)", "note": "Its own record lists a doubt, and the adatom is only metastable on the surface.", "PBEsol": 0.188, "RPBE": 0.141}, {"member": "Re(0001)", "r²SCAN+rVV10": 0.465, "PBEsol": 0.454, "RPBE": 0.426}, {"member": "Os(0001)", "r²SCAN+rVV10": 1.13, "PBEsol": 1.1, "RPBE": 1.032}, {"member": "Ir(111)", "note": "Its own record lists a doubt, and the adatom is only metastable on the surface.", "r²SCAN+rVV10": 1.037, "PBEsol": 1.062, "RPBE": 0.85}, {"member": "Pt(111)", "note": "Its own record lists a doubt, and the adatom is only metastable on the surface.", "PBEsol": 0.676, "r²SCAN+rVV10": 0.627}], "agreement": {"margin": 0.02, "all methods": {"on_each_member's_sign": {"agree": 9, "disagree": 0}, "on_each_pair's_order": {"agree": 33, "disagree": 0, "too_close_to_tell": 2}}, "r²SCAN+rVV10 against PBEsol": {"on_each_member's_sign": {"agree": 8, "disagree": 0}, "on_each_pair's_order": {"agree": 28, "disagree": 0}, "mean_difference": -0.0195, "mean_absolute_difference_as_percent_of_the_mean_size": 6.8, "mean_absolute_difference_in_changes_between_members_as_percent_of_their_mean_size": 15.8}, "RPBE against PBEsol": {"on_each_member's_sign": {"agree": 8, "disagree": 0}, "on_each_pair's_order": {"agree": 26, "disagree": 0, "too_close_to_tell": 2}, "mean_difference": -0.0873, "mean_absolute_difference_as_percent_of_the_mean_size": 16.8, "mean_absolute_difference_in_changes_between_members_as_percent_of_their_mean_size": 23.0}}}, {"quantity": "Ehrlich–Schwoebel barrier, by a hop, in eV", "methods_and_checks": ["Plane-wave PAW in the DFT code. Sites and paths were searched on a learned potential that was corrected to each member's first method, and were converged in every semilocal one, while any hybrid's values are single points. The steps lie only four to six rows apart, and wider terraces weren't tried. That, the slab's thinness and its k-mesh can each move a small value by a large part of itself. An Ehrlich–Schwoebel barrier is the descent's saddle less that of the terrace's hop. Against 5 measured barriers along steps, r²SCAN+rVV10's median error is 35% (0.27 eV), and against 10 measured Ehrlich–Schwoebel barriers it is 0.15 eV (120% of their mean size), with 0.68 eV the worst. PBEsol's are 39% and 136%, and RPBE's 30% and 98%. Always guessing the median measured value would err by 18% and 0.05 eV (44%), so both miss our marks. It was noticed afterwards that one measured descent probably counts from a trap at the step's brink. Counted so, r²SCAN+rVV10's median error falls to 0.10 eV (85%), which still misses. Real steps have kinks, at which descent can be easier."], "members": [{"member": "Mg(0001)", "note": "Its own record lists a doubt, and the adatom is only metastable on the surface.", "r²SCAN+rVV10": 0.472, "PBEsol": 0.599}, {"member": "Cu(111)", "note": "Its own record lists a doubt, and the adatom is only metastable on the surface.", "r²SCAN+rVV10": 0.695, "PBEsol": 0.832, "RPBE": 0.601}, {"member": "Ru(0001)", "note": "Its own record lists a doubt, and the adatom is only metastable on the surface.", "PBEsol": 0.793, "r²SCAN+rVV10": 0.758, "RPBE": 0.667}, {"member": "Rh(111)", "note": "Its own record lists a doubt, and the adatom is only metastable on the surface.", "PBEsol": 0.991, "r²SCAN+rVV10": 0.938, "RPBE": 0.89}, {"member": "Hf(0001)", "note": "Its own record lists a doubt, and the adatom is only metastable on the surface.", "RPBE": 1.207}, {"member": "Re(0001)", "r²SCAN+rVV10": 1.3, "PBEsol": 1.322, "RPBE": 1.152}, {"member": "Os(0001)", "r²SCAN+rVV10": 0.383, "PBEsol": 0.434, "RPBE": 0.302}, {"member": "Ir(111)", "note": "Its own record lists a doubt, and the adatom is only metastable on the surface.", "r²SCAN+rVV10": 0.243, "PBEsol": 0.299, "RPBE": 0.229}, {"member": "Pt(111)", "note": "Its own record lists a doubt, and the adatom is only metastable on the surface.", "PBEsol": 1.038, "r²SCAN+rVV10": 0.892, "RPBE": 0.981}], "agreement": {"margin": 0.02, "all methods": {"on_each_member's_sign": {"agree": 8, "disagree": 0}, "on_each_pair's_order": {"agree": 26, "disagree": 2}}, "PBEsol against r²SCAN+rVV10": {"on_each_member's_sign": {"agree": 8, "disagree": 0}, "on_each_pair's_order": {"agree": 26, "disagree": 2}, "mean_difference": 0.0784, "mean_absolute_difference_as_percent_of_the_mean_size": 11.0, "mean_absolute_difference_in_changes_between_members_as_percent_of_their_mean_size": 14.0}, "RPBE against r²SCAN+rVV10": {"on_each_member's_sign": {"agree": 7, "disagree": 0}, "on_each_pair's_order": {"agree": 20, "disagree": 1}, "mean_difference": -0.0553, "mean_absolute_difference_as_percent_of_the_mean_size": 10.8, "mean_absolute_difference_in_changes_between_members_as_percent_of_their_mean_size": 20.4}}}, {"quantity": "Ehrlich–Schwoebel barrier, by exchange, in eV", "methods_and_checks": ["Plane-wave PAW in the DFT code. Sites and paths were searched on a learned potential that was corrected to each member's first method, and were converged in every semilocal one, while any hybrid's values are single points. The steps lie only four to six rows apart, and wider terraces weren't tried. That, the slab's thinness and its k-mesh can each move a small value by a large part of itself. An Ehrlich–Schwoebel barrier is the descent's saddle less that of the terrace's hop. Against 5 measured barriers along steps, r²SCAN+rVV10's median error is 35% (0.27 eV), and against 10 measured Ehrlich–Schwoebel barriers it is 0.15 eV (120% of their mean size), with 0.68 eV the worst. PBEsol's are 39% and 136%, and RPBE's 30% and 98%. Always guessing the median measured value would err by 18% and 0.05 eV (44%), so both miss our marks. It was noticed afterwards that one measured descent probably counts from a trap at the step's brink. Counted so, r²SCAN+rVV10's median error falls to 0.10 eV (85%), which still misses. Real steps have kinks, at which descent can be easier."], "members": [{"member": "Mg(0001)", "note": "Its own record lists a doubt, and the adatom is only metastable on the surface.", "r²SCAN+rVV10": -0.065, "PBEsol": -0.037, "RPBE": -0.059}, {"member": "Cu(111)", "note": "Its own record lists a doubt, and the adatom is only metastable on the surface.", "r²SCAN+rVV10": -0.017, "PBEsol": -0.021, "RPBE": -0.081}, {"member": "Ru(0001)", "note": "Its own record lists a doubt, and the adatom is only metastable on the surface.", "PBEsol": 0.097, "r²SCAN+rVV10": 0.073, "RPBE": 0.073}, {"member": "Rh(111)", "note": "Its own record lists a doubt, and the adatom is only metastable on the surface.", "PBEsol": 0.102, "r²SCAN+rVV10": 0.081, "RPBE": 0.061}, {"member": "Re(0001)", "r²SCAN+rVV10": 0.512, "PBEsol": 0.489, "RPBE": 0.498}, {"member": "Os(0001)", "r²SCAN+rVV10": 0.433, "PBEsol": 0.424, "RPBE": 0.401}, {"member": "Ir(111)", "note": "Its own record lists a doubt, and the adatom is only metastable on the surface.", "r²SCAN+rVV10": 0.077, "PBEsol": 0.018, "RPBE": 0.04}, {"member": "Pt(111)", "note": "Its own record lists a doubt, and the adatom is only metastable on the surface.", "PBEsol": -0.073, "r²SCAN+rVV10": -0.106, "RPBE": -0.024}], "agreement": {"margin": 0.02, "all methods": {"on_each_member's_sign": {"agree": 6, "disagree": 0, "too_close_to_tell": 2}, "on_each_pair's_order": {"agree": 22, "disagree": 3, "too_close_to_tell": 3}}, "PBEsol against r²SCAN+rVV10": {"on_each_member's_sign": {"agree": 6, "disagree": 0, "too_close_to_tell": 2}, "on_each_pair's_order": {"agree": 24, "disagree": 0, "too_close_to_tell": 4}, "mean_difference": 0.00137, "mean_absolute_difference_as_percent_of_the_mean_size": 14.7, "mean_absolute_difference_in_changes_between_members_as_percent_of_their_mean_size": 14.4}, "RPBE against r²SCAN+rVV10": {"on_each_member's_sign": {"agree": 7, "disagree": 0, "too_close_to_tell": 1}, "on_each_pair's_order": {"agree": 22, "disagree": 3, "too_close_to_tell": 3}, "mean_difference": -0.00987, "mean_absolute_difference_as_percent_of_the_mean_size": 18.7, "mean_absolute_difference_in_changes_between_members_as_percent_of_their_mean_size": 18.8}}}, {"quantity": "energy at the step's foot, from the terrace, in eV", "methods_and_checks": ["Plane-wave PAW in the DFT code. Sites and paths were searched on a learned potential that was corrected to each member's first method, and were converged in every semilocal one, while any hybrid's values are single points. The steps lie only four to six rows apart, and wider terraces weren't tried. That, the slab's thinness and its k-mesh can each move a small value by a large part of itself. It is negative where the step's foot binds the adatom more strongly than the terrace does. It wasn't checked against measurements."], "members": [{"member": "Mg(0001)", "note": "Its own record lists a doubt, and the adatom is only metastable on the surface.", "r²SCAN+rVV10": -1.115, "PBEsol": -1.278, "RPBE": -1.014}, {"member": "Al(111)", "note": "Its own record lists a doubt, and the adatom is only metastable on the surface.", "r²SCAN+rVV10": -1.919, "PBEsol": -1.975}, {"member": "Ti(0001)", "note": "Its own record lists a doubt, and the adatom is only metastable on the surface.", "PBEsol": -1.34, "r²SCAN+rVV10": -1.426, "RPBE": -1.192}, {"member": "Cu(111)", "note": "Its own record lists a doubt, and the adatom is only metastable on the surface.", "r²SCAN+rVV10": -1.099, "PBEsol": -1.279, "RPBE": -0.957}, {"member": "Zr(0001)", "note": "Its own record lists a doubt, and the adatom is only metastable on the surface.", "PBEsol": -1.542, "r²SCAN+rVV10": -1.533, "RPBE": -1.359}, {"member": "Ru(0001)", "note": "Its own record lists a doubt, and the adatom is only metastable on the surface.", "PBEsol": -0.841, "r²SCAN+rVV10": -0.783, "RPBE": -0.634}, {"member": "Rh(111)", "note": "Its own record lists a doubt, and the adatom is only metastable on the surface.", "PBEsol": -1.137, "r²SCAN+rVV10": -1.132, "RPBE": -0.928}, {"member": "Ag(111)", "note": "Its own record lists a doubt, and the adatom is only metastable on the surface.", "r²SCAN+rVV10": -0.868, "PBEsol": -1.02, "RPBE": -0.7}, {"member": "Hf(0001)", "note": "Its own record lists a doubt, and the adatom is only metastable on the surface.", "PBEsol": -1.684, "r²SCAN+rVV10": -1.488, "RPBE": -1.413}, {"member": "Re(0001)", "r²SCAN+rVV10": -0.979, "PBEsol": -0.985, "RPBE": -0.77}, {"member": "Os(0001)", "r²SCAN+rVV10": -0.821, "PBEsol": -0.892, "RPBE": -0.656}, {"member": "Ir(111)", "note": "Its own record lists a doubt, and the adatom is only metastable on the surface.", "r²SCAN+rVV10": -1.123, "PBEsol": -1.129, "RPBE": -0.846}, {"member": "Pt(111)", "note": "Its own record lists a doubt, and the adatom is only metastable on the surface.", "PBEsol": -1.39, "r²SCAN+rVV10": -1.351, "RPBE": -1.096}], "agreement": {"margin": 0.02, "all methods": {"on_each_member's_sign": {"agree": 13, "disagree": 0}, "on_each_pair's_order": {"agree": 69, "disagree": 5, "too_close_to_tell": 4}}, "PBEsol against r²SCAN+rVV10": {"on_each_member's_sign": {"agree": 13, "disagree": 0}, "on_each_pair's_order": {"agree": 69, "disagree": 5, "too_close_to_tell": 4}, "mean_difference": -0.0658, "mean_absolute_difference_as_percent_of_the_mean_size": 6.6, "mean_absolute_difference_in_changes_between_members_as_percent_of_their_mean_size": 25.7}, "RPBE against r²SCAN+rVV10": {"on_each_member's_sign": {"agree": 12, "disagree": 0}, "on_each_pair's_order": {"agree": 59, "disagree": 3, "too_close_to_tell": 4}, "mean_difference": 0.179, "mean_absolute_difference_as_percent_of_the_mean_size": 15.7, "mean_absolute_difference_in_changes_between_members_as_percent_of_their_mean_size": 23.2}}}, {"quantity": "adsorption energy at the step's foot, in eV", "methods_and_checks": ["Plane-wave PAW in the DFT code. Sites and paths were searched on a learned potential that was corrected to each member's first method, and were converged in every semilocal one, while any hybrid's values are single points. The steps lie only four to six rows apart, and wider terraces weren't tried. That, the slab's thinness and its k-mesh can each move a small value by a large part of itself. An adsorption energy is from the clean slab and the free atom, and is negative where the atom binds. Against 26 measured adsorption energies of metal atoms, nearly all on metals, r²SCAN+rVV10's median error is 26% (0.53 eV; always guessing the measured median gives 15%), and it binds too strongly in 21. That misses our mark of 10%."], "members": [{"member": "Mg(0001)", "note": "Its own record lists a doubt, and the adatom is only metastable on the surface.", "r²SCAN+rVV10": -3.44, "PBEsol": -3.97, "RPBE": -3.101}, {"member": "Al(111)", "note": "Its own record lists a doubt, and the adatom is only metastable on the surface.", "r²SCAN+rVV10": -5.529, "PBEsol": -6.577, "RPBE": -5.306}, {"member": "Ti(0001)", "note": "Its own record lists a doubt, and the adatom is only metastable on the surface.", "PBEsol": -8.037, "r²SCAN+rVV10": -6.936, "RPBE": -6.524}, {"member": "Cu(111)", "note": "Its own record lists a doubt, and the adatom is only metastable on the surface.", "r²SCAN+rVV10": -4.292, "PBEsol": -4.983, "RPBE": -3.644}, {"member": "Zr(0001)", "note": "Its own record lists a doubt, and the adatom is only metastable on the surface.", "PBEsol": -7.684, "r²SCAN+rVV10": -6.66, "RPBE": -6.315}, {"member": "Ru(0001)", "note": "Its own record lists a doubt, and the adatom is only metastable on the surface.", "PBEsol": -8.264, "r²SCAN+rVV10": -7.376, "RPBE": -6.729}, {"member": "Rh(111)", "note": "Its own record lists a doubt, and the adatom is only metastable on the surface.", "PBEsol": -8.397, "r²SCAN+rVV10": -7.555, "RPBE": -6.84}, {"member": "Pd(111)", "note": "Its own record lists a doubt, and the adatom is only metastable on the surface.", "PBEsol": -7.972, "r²SCAN+rVV10": -6.833, "RPBE": -6.303}, {"member": "Ag(111)", "note": "Its own record lists a doubt, and the adatom is only metastable on the surface.", "r²SCAN+rVV10": -3.277, "PBEsol": -3.822, "RPBE": -2.633}, {"member": "Hf(0001)", "note": "Its own record lists a doubt, and the adatom is only metastable on the surface.", "PBEsol": -7.644, "r²SCAN+rVV10": -6.704, "RPBE": -6.256}, {"member": "Re(0001)", "r²SCAN+rVV10": -7.439, "PBEsol": -8.282, "RPBE": -6.798}, {"member": "Os(0001)", "r²SCAN+rVV10": -7.55, "PBEsol": -8.394, "RPBE": -6.878}, {"member": "Ir(111)", "note": "Its own record lists a doubt, and the adatom is only metastable on the surface.", "r²SCAN+rVV10": -7.849, "PBEsol": -8.62, "RPBE": -7.07}, {"member": "Pt(111)", "note": "Its own record lists a doubt, and the adatom is only metastable on the surface.", "PBEsol": -8.354, "r²SCAN+rVV10": -7.536, "RPBE": -6.836}], "agreement": {"margin": 0.02, "all methods": {"on_each_member's_sign": {"agree": 14, "disagree": 0}, "on_each_pair's_order": {"agree": 85, "disagree": 1, "too_close_to_tell": 5}}, "PBEsol against r²SCAN+rVV10": {"on_each_member's_sign": {"agree": 14, "disagree": 0}, "on_each_pair's_order": {"agree": 86, "disagree": 1, "too_close_to_tell": 4}, "mean_difference": -0.859, "mean_absolute_difference_as_percent_of_the_mean_size": 13.5, "mean_absolute_difference_in_changes_between_members_as_percent_of_their_mean_size": 12.8}, "RPBE against r²SCAN+rVV10": {"on_each_member's_sign": {"agree": 14, "disagree": 0}, "on_each_pair's_order": {"agree": 86, "disagree": 1, "too_close_to_tell": 4}, "mean_difference": 0.553, "mean_absolute_difference_as_percent_of_the_mean_size": 8.7, "mean_absolute_difference_in_changes_between_members_as_percent_of_their_mean_size": 11.5}}}]}